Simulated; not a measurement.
{"formula": "PbC4NH5S2", "space_group": "P-1", "property": "electronic permittivity and Born charges", "method": {"name": "HSE06 perturbation theory, with the ions held, on the structure from r²SCAN", "program": "dft", "known_error": "In our tests of HSE06 on 19 crystals without moments, the electronic permittivity was typically 2% from the measured one, and at worst 35% too low, but no tested crystal was molecular or hydrogen-bonded."}, "notes": ["The indices and the reflectance, at normal incidence, hold well below the gap and above the vibrations, and the polarisability is by Clausius and Mossotti's relation. A single permittivity is a mean over directions, and the single index and the reflectance follow from the mean electronic permittivity. The principal indices are listed lowest first, and the birefringence is their spread.", "Tensors have x along a and y in the plane of a and b, and a Born tensor is that of the atom at its site's listed position, with a row for each direction of the field. An element's sites are numbered in the structure's order.", "The structure's stability wasn't tested in HSE06.", "The values leave out spin–orbit coupling.", "The remaining notes are on the crystal's structure and ground state.", "The gap in r²SCAN is typically 20 to 30% too narrow, by our tests.", "With spin–orbit coupling a gap in r²SCAN is usually too narrow, so it needn't be nearer the real one than the gap without."], "caution": "The crystal's structure or ground state is in some doubt; see the notes after the results.", "values": {"electronic_permittivity": 4.35, "refractive_index": 2.09, "principal_refractive_indices": [1.829, 2.126, 2.275], "birefringence": 0.446, "reflectance_below_the_gap": 0.124, "electronic_polarisability_Å3_per_formula_unit": 21.5, "electronic_permittivity_tensor": [[4.52, 0.14, -0.1], [0.14, 3.36, -0.06], [-0.1, -0.06, 5.16]], "born_charges_e": [{"site": "N", "mean": -1.05, "tensor": [[-0.8, -0.37, -0.32], [-0.2, -1.03, -0.45], [-0.36, -0.67, -1.32]]}, {"site": "H1", "mean": 0.31, "tensor": [[0.28, -0.05, 0.1], [-0.12, 0.43, -0.06], [0.06, 0.07, 0.21]]}, {"site": "H2", "mean": -0.02, "tensor": [[0.1, 0.01, -0.05], [0.02, -0.1, 0.01], [-0.09, 0.1, -0.05]]}, {"site": "H3", "mean": 0.01, "tensor": [[-0.11, 0.02, 0.04], [0.02, 0.14, -0.02], [0.09, -0.03, 0]]}, {"site": "H4", "mean": 0.32, "tensor": [[0.46, -0.15, -0.05], [-0.15, 0.29, 0.06], [0.06, 0.06, 0.2]]}, {"site": "H5", "mean": 0.12, "tensor": [[0.09, -0.06, 0], [-0.05, 0.1, 0.03], [-0.01, 0.01, 0.15]]}, {"site": "Pb", "mean": 2.82, "tensor": [[3.79, -0.4, -0.07], [0.09, 1.72, 0.22], [0, 0.39, 2.94]]}, {"site": "C1", "mean": 0.37, "tensor": [[0.2, -0.05, 0.16], [-0.09, 0.15, 0.23], [-0.03, -0.12, 0.77]]}, {"site": "C2", "mean": 0.1, "tensor": [[-0.04, 0.4, -0.71], [0.12, 0.04, -0.47], [-0.56, -1.14, 0.28]]}, {"site": "C3", "mean": 0.15, "tensor": [[-0.13, -0.02, 0.72], [-0.06, -0.34, 0.29], [0.56, 0.96, 0.91]]}, {"site": "C4", "mean": -0.22, "tensor": [[-0.05, 0, 0.03], [0.12, 0.02, 0.02], [0.03, 0.09, -0.64]]}, {"site": "S1", "mean": -1.47, "tensor": [[-2.01, 0.49, 0.12], [0.09, -0.69, -0.1], [0.35, 0.01, -1.71]]}, {"site": "S2", "mean": -1.42, "tensor": [[-1.78, 0.19, 0.04], [0.2, -0.75, 0.23], [-0.08, 0.25, -1.74]]}]}, "structure": {"cell": {"a": 7.124, "b": 7.154, "c": 8.421, "alpha": 85.14, "beta": 65.92, "gamma": 61.74}, "sites": [["N", "2i", 0.1022, -0.1463, 0.2782], ["H", "2i", -0.0009, -0.0292, 0.2272], ["H", "2i", 0.0979, 0.7627, 0.5215], ["H", "2i", 0.1808, 0.0696, 0.4775], ["H", "2i", 0.2617, 0.8484, 0.2251], ["H", "2i", 0.4815, 0.1805, 0.4403], ["Pb", "2i", 0.1791, 0.4907, 0.1357], ["C", "2i", 0.0004, 0.0974, 0.5303], ["C", "2i", 0.4073, 0.4009, 0.6423], ["C", "2i", 0.4182, 0.5849, 0.6752], ["C", "2i", 0.4871, 0.3228, 0.4675], ["S", "2i", 0.3089, 0.2586, 0.8086], ["S", "2i", 0.313, 0.7141, 0.8857]], "relaxed_in": "r²SCAN", "starting_structure": "a measured one from the Crystallography Open Database"}, "ground_state": {"method": "r²SCAN", "program": "dft", "energy_above_hull_meV_per_atom": 148, "magnetic_order": "none"}, "notes_on_the_results": {"notes": ["Light that passes straight through the layers has indices of 2.060 and 2.272, which differ by 0.213.", "The remaining notes are on the crystal's structure and ground state.", "The crystal's relaxation moved far from the starting structure.", "Its cell's c ends 7% longer than in the measured structure from which it began, which is beyond the usual error."]}, "run_times": {"this_property": ["HSE06 single point (26 atoms, 18 k-points): 25 s on 16 vCPUs (Intel Xeon).", "HSE06 DFPT permittivity and Born charges with their ground state (26 atoms, 18 k-points, further k-points of its own for the field's response): 1.8 min on 32 vCPUs (Intel Xeon).", "Together these used 65 vCPU-minutes."]}}